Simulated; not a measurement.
{"formula": "La2Cu(SeO3)4", "space_group": "P2_1/c", "property": "relaxed structure and formation energy", "method": {"name": "r²SCAN+U (U = 3 eV on Cu)", "program": "dft", "known_error": "On oxides, oxysalts and halides of mono- and divalent Cu in our tests, each left out of the fit of its elements' energies, it missed measured formation enthalpies by 0.02 eV per atom on average. Its competing phases and elements may have used one too. Put on one zero, their energies agreed within 0.13 meV per atom in nine of ten, but about one magnetic run in fifty ended in another state."}, "notes": ["A learned potential took the relaxation's first steps, and DFT finished it. No distortion of lower symmetry was looked for, except any that an order of spins or orbitals brings, so the crystal may be unstable against one.", "The hull is built from a list of measured and predicted phases of these elements, in the same method. Most of those were relaxed by a learned potential and then loosely by DFT, which in a few left the potential's cell as it was.", "The energies of the metals with a U, and of O₂, F₂ and Cl₂, each have a shift that is fitted to measured formation enthalpies.", "A label such as Se1 counts that element's sites, in the structure's order.", "Our list of phases has no other structure of this formula, so none was compared.", "In our tests on ten oxides and oxychlorides of divalent Cu, the gap in r²SCAN with a U missed measured ones by 0.4 eV on average, and was from 1.0 too narrow to 0.4 too wide.", "r²SCAN+U can choose the wrong magnetic order, or give one to a crystal that really has none."], "caution": "Some of these results are doubtful; see the notes after them.", "structure": {"cell": {"a": 10.631, "b": 7.149, "c": 8.437, "beta": 110.7}, "sites": [["La", "4e", 0.4158, 0.1682, 0.2631], ["Cu", "2a", 0, 0, 0], ["Se", "4e", 0.1279, 0.1713, 0.371], ["Se", "4e", 0.311, 0.6803, 0.3678], ["O", "4e", 0.0562, 0.1129, 0.8298], ["O", "4e", 0.1439, 0.1283, 0.1771], ["O", "4e", 0.2937, 0.2171, 0.4698], ["O", "4e", 0.3465, 0.6156, 0.5707], ["O", "4e", 0.3811, 0.5134, 0.2803], ["O", "4e", 0.4382, 0.6555, 0.9068]], "relaxed_in": "r²SCAN+U (U = 3 eV on Cu)", "before_relaxation": {"source": "a calculated one from the Materials Project", "space_group": "P2_1/c", "cell": {"a": 10.897, "b": 7.213, "c": 8.461, "beta": 110.36}, "sites": [["La", "4e", 0.4138, 0.1662, 0.2601], ["Cu", "2a", 0, 0, 0], ["Se", "4e", 0.1278, 0.1752, 0.3697], ["Se", "4e", 0.3162, 0.6787, 0.3677], ["O", "4e", 0.0557, 0.1076, 0.8258], ["O", "4e", 0.1434, 0.1292, 0.1731], ["O", "4e", 0.2928, 0.2188, 0.4663], ["O", "4e", 0.346, 0.6144, 0.572], ["O", "4e", 0.3877, 0.5106, 0.281], ["O", "4e", 0.4428, 0.6568, 0.9095]]}}, "values": {"formation_energy_eV_per_atom": -1.828, "energy_above_hull_meV_per_atom": 0, "band_gap_eV": 2.53, "gap_is_direct": false, "least_direct_gap_eV": 2.55, "density_g_per_cm3": 4.7, "volume_Å3_per_atom": 15.79, "magnetic_order": "antiferromagnetic", "kind_of_order_is_decided_in_this_method": true, "net_moment_μB_per_formula_unit": 0.0, "dimensions_of_bonding": 3, "is_polar": false, "nearest_neighbours_Å": {"Se–O": 1.68, "Cu–O": 1.92, "La–O": 2.49}, "neighbours": {"La": "10 O at 2.49 to 2.87 Å", "Cu": "4 O (2 at 1.92 and 2 at 1.95 Å) [CuO₄ square]", "Se1 and Se2": "3 O at 1.68 to 1.73 Å [SeO₃ trigonal pyramid]", "O1": "1 Se at 1.70 Å and 1 Cu at 1.92 Å (Se–O–Cu 118°)", "O2": "1 Se at 1.73 Å, 1 Cu at 1.95 Å (Se–O–Cu 120°) and 1 La at 2.74 Å", "O3 and O5": "1 Se at 1.69 to 1.71 Å and 2 La at 2.49 to 2.57 Å", "O4": "1 Se at 1.68 Å and 2 La at 2.54 and 2.87 Å", "O6": "1 Se at 1.73 Å and 3 La (1 at 2.58, 1 at 2.67 and 1 at 2.76 Å)"}, "lowest_mixture_of_other_formulas": [{"formula": "La2(SeO3)3", "space_group": "Pnma", "share_of_atoms": 0.737, "formation_energy_eV_per_atom": -2.139, "structure_is_from": "the Materials Project"}, {"formula": "CuSeO3", "space_group": "Pbca", "share_of_atoms": 0.263, "formation_energy_eV_per_atom": -0.882, "structure_is_from": "the Materials Project"}], "energy_above_that_mixture_meV_per_atom": -20}, "notes_on_the_results": {"notes": ["The formation energy is relative to double hcp La, Cu's fitted energy, trigonal Se and O₂'s fitted energy.", "The relaxed crystal is itself among the listed phases, one from the Materials Project, and the Materials Project or the COD lists a sample in its space group.", "Occupations of the d shells' natural orbitals, out of 1 for each spin, with U = 3 eV on Cu: Cu, majority 1.00 × 2, 0.99 × 2, 0.98 and minority 1.00 × 2, 0.99, 0.98, 0.34.", "The electrons with a U may settle in several states, and this is the lowest that a search found in this cell.", "The band gap is indirect, from the zone-boundary point k = (0.5, 0, 0) to the zone-boundary point k = (0, 0.5, 0). The least direct gap lies at the zone-boundary point k = (0.5, 0, 0). Here k is in the reciprocal axes of the conventional cell."]}, "run_times": {"relaxation_and_ground_state": ["The learned potential PET-MAD, first guess at the structure, which DFT may not use (38 atoms): 12 s on 4 vCPUs (AMD EPYC).", "r²SCAN+U single point, 15 runs: from 10 s (38 atoms, 24 k-points, light settings) to 55 s (38 atoms, 72 k-points, spin-polarised) on 16 vCPUs (AMD EPYC), summing to 5.5 min.", "r²SCAN+U search for the lowest filling of the orbitals (38 atoms, 6 k-points, spin-polarised, light settings): 81 s on 4 vCPUs (AMD EPYC).", "r²SCAN+U search for the lowest filling of the orbitals (38 atoms, 6 k-points, spin-polarised, light settings): 17 s on 16 vCPUs (AMD EPYC).", "r²SCAN+U relaxation (38 atoms, 24 k-points, spin-polarised, 8 steps): 37 s on 16 vCPUs (AMD EPYC).", "r²SCAN+U single point with band energies, 2 runs (38 atoms, 72 k-points, spin-polarised): 98 s (bands at 61 k-points) and 2.1 min (bands at 82 k-points) on 16 vCPUs (AMD EPYC).", "Together these used 2.8 vCPU-hours."]}}